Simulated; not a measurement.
{"formula": "Cs3LaNd2Se6", "space_group": "C2/m", "property": "effective masses", "method": {"name": "r²SCAN+rVV10 without spin–orbit coupling or phonons, as the bare bands' conductivity masses, averaged over each edge's carriers at 300 K", "program": "Our DFT code and BoltzTraP2 26.3.1", "known_error": "We have no test with 4f electrons in the core, and in our tests against HSE06 with spin–orbit coupling, r²SCAN's mean masses were 8% off for the electrons of 12 semiconductors and 13% off for the holes of nine, which were mostly too light."}, "notes": ["A carrier's mass is the harmonic mean over directions.", "The distance to the next band is the least at one k-point, among the states within 0.1 eV of the edge.", "Real 4f levels, which are left out, can lie within the gap, and then take the place of a band edge.", "Spin–orbit coupling splits a degenerate valence top, and can make the holes' density-of-states mass lighter.", "Coordinates of k are in the reciprocal axes of the conventional cell.", "The remaining notes are on the crystal's structure and ground state.", "Nd is calculated as trivalent, with its 4f electrons held in the core, so their moment and levels are left out. Its PAW file is pslibrary's, regenerated with an added f projector that was set by agreement with VASP.", "The gap in r²SCAN+rVV10 is usually too narrow, but the 4f levels that are left out, above all Pr's and Tb's, can really lie inside a wide gap, and make the real one narrower still."], "structure": {"cell": {"a": 7.594, "b": 13.153, "c": 8.71, "beta": 106.9}, "sites": [["Cs", "2a", 0, 0, 0], ["Cs", "4g", 0, 0.334, 0], ["La", "2d", 0, 0.5, 0.5], ["Nd", "4h", 0, 0.1667, 0.5], ["Se", "4i", 0.2267, 0, 0.6924], ["Se", "8j", 0.233, 0.3313, 0.6928]], "relaxed_in": "r²SCAN+rVV10", "starting_structure": "a calculated one from the Alexandria database"}, "values": {"electron_mass_mₑ": 0.52, "electron_masses_by_direction_mₑ": {"along b": 0.48, "along a": 0.49, "normal to the ab plane": 0.61}, "electron_density_of_states_mass_mₑ": 1.3, "effective_density_of_conduction_states_at_300_K_per_cm3": 3.5e+19, "conduction_bottom_at": "zone-boundary point k = (0, 1, 0)", "distance_to_the_next_conduction_band_eV": 0.33, "hole_mass_mₑ": 0.9, "hole_masses_by_direction_mₑ": {"along a": 0.65, "along b": 0.66, "normal to the ab plane": 3.5}, "hole_density_of_states_mass_mₑ": 1.7, "effective_density_of_valence_states_at_300_K_per_cm3": 5.8e+19, "valence_top_at": "Γ", "distance_to_the_next_valence_band_eV": 0.0}, "ground_state": {"method": "r²SCAN+rVV10", "program": "our DFT code", "energy_above_hull_meV_per_atom": 2, "magnetic_order_without_4f_moments": "none"}, "notes_on_the_results": {"notes": ["Two bands meet at the valence top, to within 5 meV."]}, "run_times": {"this_property": ["Our DFT code, r²SCAN+rVV10 single point with band energies, 6 runs (12 atoms, 3×3×3 k-mesh): from 11 s (bands at 52 k-points) to 50 s (bands at 320 k-points) on 16 vCPUs (Intel Xeon), summing to 2.9 min.", "BoltzTraP2, band interpolation and Boltzmann transport (12 atoms, 8 bands, 660 irreducible k-points): 30 s on 4 vCPUs (Intel Xeon).", "Together these used 49 vCPU-minutes."]}}